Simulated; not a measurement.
{"material": "amorphous Hf₅₉Zr₄₁ oxynitride with 27% N", "family": "amorphous high-κ oxides", "design": {"base": "Zr", "second": "Hf", "second_percent": 59, "third": null, "third_percent": 0, "fourth": null, "fourth_percent": 0, "nitrogen": 27}, "nominal_atomic_percent": {"Hf": 21.36, "N": 17.22, "O": 46.57, "Zr": 14.84}, "method": "One cell of this glass, which learned potentials quenched from the melt and DFT then relaxed. One cell's values scatter about the glass's. Springs kept the hot anions from pairing. So fast a quench leaves more disorder than a real glass has, and the composition may really crystallise or unmix. VASP then calculated the cells in r²SCAN+rVV10 at one k-point, without spin. A cell counts as relaxed if no force is over 0.15 eV/Å. A learned potential proposes how the ions follow a strain or a field, and directions in which it slides are pinned. That can leave one cell's modulus a fifth too high. The moduli are Voigt's averages, an upper bound. Neighbours are counted within 1.32 times the cation's usual distance to its three nearest anions, and their means are over the cations. The mean bond length averages each kind of bond's median. The formation energy is from the elements' crystals and molecules, whose runs had their own cutoff and k-meshes, with no correction. The electrons' responses are plain r²SCAN's. The spectrum is of independent electrons on a finer mesh, with the empty bands raised by HSE06's shift. Tauc's line is fitted where α is 30,000 to 200,000 per cm, and no gap is given where it ends well below the cells' lowest transitions. The index is at 633 nm, from ε∞ in a finite field, with that spectrum's dispersion.", "check_against_measurements": {"summary": "Against measurements on dense films and bulk glasses of oxides and oxynitrides, this method's mean error, and its root-mean-square error in a change, were: density 1% low and 5% (45 cases); Young's modulus 18% low and 21% (29 cases); index 1% high and 3% (34 cases); dielectric constant κ 3% low and 37% (76 cases); Tauc gap 13% low and 23% (31 cases, and 1 with no value). Over amorphous materials of all sorts, they were 1% high and 2% for 50 bond lengths, and 1% high and 13% for 53 coordination numbers. No formation energy or thermal conductivity was compared.", "properties": {"density": {"bar": "met", "least_change_taken_as_resolved": "12%"}, "Young's modulus": {"bar": "missed, with an error in a change of 21% (23% among films), against a bar of 11% and 64% for predicting no change", "least_change_taken_as_resolved": "26%"}, "refractive index": {"bar": "missed, with an error in a change of 4.1% among films, against a bar of 3.5% and 19% for predicting no change", "least_change_taken_as_resolved": "7%"}, "dielectric constant κ": {"bar": "missed, with an error in a change of 37% (45% among films), against a bar of 15% and 90% for predicting no change", "least_change_taken_as_resolved": "57%"}, "Tauc gap": {"bar": "missed, with an error in a change of 23%, against a bar of 9% and 39% for predicting no change", "least_change_taken_as_resolved": "26%"}, "mean bond length": {"bar": "missed, with an error in a change of 2.7% among films, against a bar of 2% and 22% for predicting no change", "least_change_taken_as_resolved": "4%"}, "mean coordination number": {"bar": "missed, with an error in a change of 13% (15% among films), against a bar of 10% and 69% for predicting no change", "least_change_taken_as_resolved": "17%"}}}, "known_limit": "In the comparison with measurements, five of nine films with much La or Zr had a calculated κ of 1.6 to 1.8 times the measured one, though two of LaLuO₃ had a third too little. So a rise in κ that comes from adding either may not be real.", "atoms_in_the_cell": {"Hf": 22, "N": 18, "O": 47, "Zr": 15}, "density_g_per_cm3": 8.364, "youngs_modulus_gpa": 176.51, "mean_coordination": 6.405, "mean_bond_length_angstrom": 2.146, "formation_energy_ev_per_atom": -3.11, "bulk_modulus_gpa": 167.923, "shear_modulus_gpa": 66.617, "failures": [], "structure_from_the_learned_potential": {"cubic_cell_side_angstrom": 10.834, "positions_angstrom": {"Hf": [[3.997, 3.323, 7.168], [1.265, 2.477, 9.439], [2.574, 7.141, 5.339], [1.207, 4.201, 5.596], [10.625, 10.323, 3.833], [10.505, 7.359, 5.468], [5.883, 4.067, 9.489], [10.41, 10.167, 0.599], [7.148, 10.042, 1.283], [2.292, 10.055, 8.869], [8.977, 2.148, 2.347], [5.08, 1.337, 3.857], [0.062, 7.84, 8.675], [5.719, 6.426, 6.752], [4.245, 1.436, 0.338], [2.691, 9.684, 3.107], [7.771, 8.73, 7.891], [7.209, 3.904, 5.18], [6.715, 1.152, 7.41], [2.878, 6.041, 8.406], [7.494, 7.194, 4.262], [3.305, 4.603, 1.027]], "N": [[4.787, 5.033, 8.055], [1.155, 6.332, 9.566], [6.043, 5.731, 4.718], [0.291, 3.285, 4.045], [6.711, 8.251, 5.907], [4.952, 3.388, 0.406], [7.489, 8.843, 10.032], [3.326, 10.41, 7.173], [0.889, 6.021, 4.449], [4.579, 5.579, 2.29], [3.178, 5.146, 5.768], [0.891, 9.008, 10.313], [3.91, 8.281, 4.261], [10.419, 3.439, 1.54], [10.405, 3.685, 9.458], [5.304, 2.309, 8.398], [3.469, 8.578, 1.574], [5.979, 0.374, 5.515]], "O": [[10.674, 0.832, 2.039], [3.717, 0.837, 2.176], [2.965, 3.528, 2.941], [6.021, 8.248, 0.908], [1.118, 1.257, 7.819], [5.197, 3.078, 5.484], [2.509, 2.503, 5.887], [7.5, 5.138, 6.812], [1.264, 7.056, 7.01], [8.333, 3.858, 3.439], [10.501, 4.566, 6.762], [9.595, 6.117, 1.46], [7.817, 3.727, 9.048], [10.668, 0.969, 10.012], [6.311, 7.337, 8.45], [1.522, 0.62, 3.807], [0.793, 9.385, 2.206], [9.504, 9.426, 8.83], [9.335, 6.407, 9.693], [3.934, 7.486, 6.929], [2.115, 2.927, 0.469], [7.791, 2.391, 6.228], [8.9, 0.601, 3.801], [10.752, 0.25, 5.757], [7.761, 3.062, 0.931], [6.782, 8.9, 3.229], [3.673, 10.83, 4.621], [1.548, 5.764, 1.338], [2.784, 0.867, 9.941], [9.11, 6.083, 4.604], [3.594, 5.964, 10.36], [2.323, 3.926, 8.334], [5.574, 10.792, 0.034], [3.374, 8.391, 9.42], [6.768, 5.526, 10.796], [8.377, 1.142, 8.637], [1.217, 8.817, 4.76], [6.513, 0.542, 2.78], [0.788, 9.513, 7.639], [8.935, 8.982, 1.395], [9.297, 8.741, 4.482], [6.021, 10.003, 8.023], [7.161, 6.466, 2.348], [8.536, 0.672, 0.757], [9.373, 7.272, 7.236], [8.343, 10.367, 6.666], [5.823, 3.19, 3.227]], "Zr": [[8.931, 2.341, 10.155], [10.776, 5.196, 0.081], [4.969, 7.581, 2.552], [9.128, 5.02, 8.077], [6.541, 4.532, 1.781], [4.715, 9.525, 6.023], [10.254, 5.001, 3.162], [7.969, 7.17, 0.404], [5.502, 8.909, 9.777], [1.276, 2.378, 2.52], [4.324, 4.565, 4.127], [10.077, 0.181, 7.73], [1.975, 0.566, 5.949], [7.54, 10.218, 4.711], [2.188, 7.592, 0.29]]}}, "structure_relaxed_by_dft": {"cubic_cell_side_angstrom": 10.774, "positions_angstrom": {"Hf": [[3.94, 3.272, 7.175], [1.14, 2.592, 9.144], [2.397, 7.093, 5.187], [1.155, 3.936, 5.823], [10.606, 9.574, 3.405], [10.271, 6.892, 5.617], [5.671, 4.421, 9.526], [10.276, 10.174, 0.159], [7.269, 10.083, 1.55], [2.553, 9.949, 8.494], [8.961, 1.84, 2.417], [5.468, 1.488, 4.06], [0.092, 7.819, 8.692], [5.709, 6.554, 6.808], [4.328, 1.52, 10.626], [2.94, 9.902, 2.504], [7.663, 8.748, 8.198], [7.284, 4.021, 5.267], [6.533, 1.142, 7.551], [2.895, 6.165, 8.316], [7.391, 7.157, 4.329], [3.284, 4.556, 1.05]], "N": [[4.66, 5.053, 7.861], [1.231, 6.38, 9.627], [5.89, 5.787, 4.842], [0.509, 2.878, 4.15], [6.69, 8.305, 6.03], [5.014, 3.383, 0.479], [7.55, 8.899, 10.242], [3.203, 10.352, 6.579], [0.741, 5.704, 4.52], [4.536, 5.541, 2.352], [2.979, 5.063, 5.656], [1.083, 9.129, 10.04], [3.65, 8.271, 3.982], [10.468, 3.241, 1.612], [10.258, 3.819, 9.434], [5.12, 2.344, 8.635], [3.854, 8.582, 1.134], [6.121, 0.331, 5.565]], "O": [[0.001, 0.526, 1.832], [3.015, 0.851, 1.383], [3.081, 3.328, 2.804], [6.297, 8.254, 1.205], [0.453, 1.977, 7.203], [5.195, 3.051, 5.587], [2.617, 2.309, 5.886], [7.383, 5.238, 6.963], [1.259, 7.188, 7.077], [8.548, 3.342, 3.761], [10.325, 4.922, 6.772], [9.615, 5.897, 1.641], [7.623, 3.871, 9.195], [10.585, 1.108, 9.727], [6.203, 7.326, 8.663], [1.496, 0.091, 3.774], [1.199, 8.845, 1.994], [9.565, 9.517, 8.933], [9.406, 6.507, 9.835], [3.876, 7.491, 6.64], [1.966, 3.228, 0.135], [7.656, 2.461, 6.386], [8.826, 10.716, 3.303], [10.111, 0.006, 5.528], [7.836, 3.1, 1.132], [6.672, 8.996, 3.464], [4.163, 0.071, 3.833], [1.686, 5.84, 1.402], [2.736, 1.005, 9.309], [8.774, 5.695, 4.7], [3.8, 5.705, 10.197], [2.138, 4.018, 8.015], [5.566, 0.014, 0.304], [3.439, 8.193, 9.183], [6.75, 5.661, 0.056], [8.182, 1.291, 8.722], [0.805, 8.364, 4.805], [6.773, 1.017, 2.667], [0.839, 10.088, 7.502], [9.225, 8.917, 1.536], [9.132, 8.324, 4.499], [5.844, 10.044, 8.396], [7.139, 6.377, 2.474], [8.543, 0.679, 0.636], [9.203, 7.347, 7.421], [8.088, 10.369, 7.029], [6.033, 3.433, 3.451]], "Zr": [[8.803, 2.495, 10.187], [0.093, 5.124, 0.231], [4.976, 7.496, 2.567], [8.976, 5.147, 8.24], [6.468, 4.47, 1.751], [4.677, 9.461, 5.535], [10.179, 4.596, 3.325], [8.093, 7.154, 0.658], [5.415, 8.791, 10.133], [1.364, 2.142, 2.4], [4.258, 4.495, 4.172], [9.851, 0.422, 7.644], [1.517, 0.585, 5.786], [7.881, 10.069, 5.045], [2.156, 7.676, 0.351]]}}, "run_times": ["melt and quench on the learned potential PET-MAD-S 1.6 (with VASP's single points, to correct its pressure), 6 runs (97 to 105 atoms): 3,573 to 10,394 s each on 4 vCPUs (AMD EPYC, Intel Xeon).", "r²SCAN+rVV10 relaxation in VASP, 6 runs (97 to 105 atoms): 445 to 2,158 s each on 16 vCPUs (AMD EPYC).", "r²SCAN response to a field in VASP, 4 runs (97 to 105 atoms): 1,060 to 1,370 s each on 16 vCPUs (AMD EPYC, Intel Xeon).", "r²SCAN+rVV10 force constants in VASP, 4 runs (97 to 105 atoms): 473 to 813 s each on 16 vCPUs (AMD EPYC, Intel Xeon).", "r²SCAN+rVV10 elastic constants in VASP, 6 runs (97 to 105 atoms): 803 to 1,393 s each on 16 vCPUs (AMD EPYC, Intel Xeon).", "HSE06 levels in VASP, 4 runs (97 to 105 atoms): 221 to 474 s each on 16 vCPUs (AMD EPYC, Intel Xeon).", "r²SCAN optical spectrum in VASP, 4 runs (97 to 105 atoms): 551 to 1,331 s each on 16 vCPUs (AMD EPYC, Intel Xeon)."]}